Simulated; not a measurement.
{"material": "amorphous Nb₁₈Te₈₂ oxide", "family": "optical oxide films and glasses", "design": {"base": "Te", "second": "Nb", "second_percent": 18, "third": null, "third_percent": 0, "fourth": null, "fourth_percent": 0}, "nominal_atomic_percent": {"Nb": 5.83, "O": 67.64, "Te": 26.54}, "method": "One cell of this glass, which learned potentials quenched from the melt and DFT then relaxed. One cell's values scatter about the glass's. Springs kept the hot anions from pairing. So fast a quench leaves more disorder than a real glass has, and the composition may really crystallise or unmix. VASP then calculated the cells in r²SCAN+rVV10 at one k-point, without spin. A cell counts as relaxed if no force is over 0.15 eV/Å. A learned potential proposes how the ions follow a strain or a field, and directions in which it slides are pinned. That can leave one cell's modulus a fifth too high. The moduli are Voigt's averages, an upper bound. Neighbours are counted within 1.32 times the cation's usual distance to its three nearest anions, and their means are over the cations. The mean bond length averages each kind of bond's median. The formation energy is from the elements' crystals and molecules, whose runs had their own cutoff and k-meshes, with no correction. The electrons' responses are plain r²SCAN's. The spectrum is of independent electrons on a finer mesh, with the empty bands raised by HSE06's shift. Tauc's line is fitted where α is 30,000 to 200,000 per cm, and no gap is given where it ends well below the cells' lowest transitions. The index is at 633 nm, from ε∞ in a finite field, with that spectrum's dispersion.", "check_against_measurements": {"summary": "Against measurements on dense films and bulk glasses of oxides and oxynitrides, this method's mean error, and its root-mean-square error in a change, were: density 1% low and 5% (45 cases); Young's modulus 18% low and 21% (29 cases); index 1% high and 3% (34 cases); dielectric constant κ 3% low and 37% (76 cases); Tauc gap 13% low and 23% (31 cases, and 1 with no value). Over amorphous materials of all sorts, they were 1% high and 2% for 50 bond lengths, and 1% high and 13% for 53 coordination numbers. No formation energy or thermal conductivity was compared.", "properties": {"density": {"bar": "met", "least_change_taken_as_resolved": "12%"}, "Young's modulus": {"bar": "missed, with an error in a change of 21% (23% among films), against a bar of 11% and 64% for predicting no change", "least_change_taken_as_resolved": "26%"}, "refractive index": {"bar": "missed, with an error in a change of 4.1% among films, against a bar of 3.5% and 19% for predicting no change", "least_change_taken_as_resolved": "7%"}, "dielectric constant κ": {"bar": "missed, with an error in a change of 37% (45% among films), against a bar of 15% and 90% for predicting no change", "least_change_taken_as_resolved": "57%"}, "Tauc gap": {"bar": "missed, with an error in a change of 23%, against a bar of 9% and 39% for predicting no change", "least_change_taken_as_resolved": "26%"}, "mean bond length": {"bar": "missed, with an error in a change of 2.7% among films, against a bar of 2% and 22% for predicting no change", "least_change_taken_as_resolved": "4%"}, "mean coordination number": {"bar": "missed, with an error in a change of 13% (15% among films), against a bar of 10% and 69% for predicting no change", "least_change_taken_as_resolved": "17%"}}}, "atoms_in_the_cell": {"Nb": 6, "O": 69, "Te": 27}, "density_g_per_cm3": 5.45, "youngs_modulus_gpa": 54.531, "mean_coordination": 4.364, "mean_bond_length_angstrom": 1.96, "formation_energy_ev_per_atom": -1.45, "static_dielectric_constant": 25.797, "refractive_index": 2.247, "tauc_gap_ev": 3.192, "bulk_modulus_gpa": 37.926, "shear_modulus_gpa": 21.633, "electronic_dielectric_constant": 4.722, "hse06_gap_between_levels_at_gamma_ev": 3.32, "failures": [], "structure_from_the_learned_potential": {"cubic_cell_side_angstrom": 11.438, "positions_angstrom": {"Nb": [[9.691, 6.078, 8.012], [3.593, 9.814, 4.361], [5.015, 4.868, 3.252], [1.9, 10.012, 10.837], [4.505, 4.611, 8.54], [7.155, 6.582, 10.613]], "O": [[8.412, 5.194, 6.815], [8.014, 8.057, 11.415], [4.481, 10.243, 6.095], [10.372, 2.779, 1.342], [1.282, 6.956, 7.179], [4.529, 11.174, 0.015], [5.577, 9.241, 4.168], [7.58, 2.807, 1.745], [2.514, 11.209, 9.475], [3.175, 4.69, 2.519], [5.961, 10.062, 8.175], [5.38, 7.085, 11.171], [1.002, 8.419, 0.387], [2.98, 4.52, 7.182], [6.593, 7.463, 8.855], [9.371, 8.673, 4.118], [7.507, 5.298, 0.535], [8.628, 9.688, 9.334], [9.652, 7.532, 6.635], [2.946, 8.184, 4.179], [5.712, 8.97, 1.41], [5.802, 0.642, 2.111], [0.883, 4.602, 10.731], [10.664, 6.866, 1.863], [4.827, 2.3, 11.08], [3.478, 8.893, 10.962], [1.87, 11.225, 0.789], [1.711, 2.021, 5.659], [9.559, 4.817, 3.394], [5.112, 4.238, 1.187], [2.901, 6.13, 0.102], [0.791, 0.181, 7.453], [8.606, 5.914, 9.504], [5.75, 1.108, 5.844], [7.994, 2.842, 8.794], [10.45, 1.991, 6.353], [10.118, 3.265, 10.034], [2.017, 10.399, 5.497], [3.607, 10.267, 2.456], [10.754, 7.465, 9.071], [11.251, 2.812, 3.953], [4.004, 6.403, 8.733], [3.637, 0.637, 4.188], [5.241, 6.61, 2.537], [5.907, 4.837, 9.951], [5.354, 2.658, 8.192], [5.81, 5.026, 7.089], [6.586, 5.514, 4.471], [10.111, 0.017, 3.055], [10.38, 10.223, 6.131], [0.946, 1.916, 10.866], [8.383, 2.691, 4.677], [7.728, 10.051, 2.737], [6.877, 0.644, 10.206], [3.446, 0.892, 7.277], [11.051, 4.894, 8.131], [5.649, 3.011, 3.639], [3.232, 3.923, 9.783], [11.325, 10.457, 10.553], [7.471, 0.614, 7.497], [0.347, 9.171, 3.027], [0.719, 4.719, 2.182], [1.248, 5.245, 4.906], [1.546, 2.071, 2.151], [8.743, 10.91, 0.352], [5.108, 7.656, 6.591], [9.882, 0.74, 8.996], [1.542, 8.888, 9.066], [4.022, 4.886, 4.828]], "Te": [[0.201, 0.7, 5.599], [6.712, 8.416, 2.938], [10.261, 4.793, 1.653], [4.131, 7.743, 0.975], [0.147, 1.298, 1.128], [8.786, 1.806, 10.18], [10.759, 8.538, 5.421], [0.478, 3.212, 9.468], [0.946, 7.634, 2.103], [2.713, 5.969, 5.937], [3.932, 0.562, 1.706], [6.388, 10.697, 6.415], [6.976, 2.434, 7.145], [7.464, 9.947, 10.882], [1.174, 7.044, 9.074], [2.513, 10.644, 7.461], [9.689, 9.796, 2.402], [7.04, 1.752, 3.201], [3.69, 1.866, 5.613], [6.856, 6.303, 6.157], [4.967, 0.838, 9.905], [4.903, 8.205, 8.376], [6.504, 3.616, 0.096], [1.635, 3.656, 3.553], [10.413, 10.292, 8.925], [2.735, 4.296, 0.236], [9.937, 3.64, 5.078]]}}, "structure_relaxed_by_dft": {"cubic_cell_side_angstrom": 11.588, "positions_angstrom": {"Nb": [[9.806, 6.115, 8.099], [3.66, 9.99, 4.423], [5.065, 4.926, 3.257], [1.874, 10.163, 10.997], [4.634, 4.734, 8.581], [7.202, 6.698, 10.714]], "O": [[8.562, 5.247, 6.812], [8.065, 8.169, 11.545], [4.567, 10.389, 6.157], [10.542, 2.893, 1.415], [1.28, 7.012, 7.276], [4.648, 11.379, 0.029], [5.594, 9.344, 4.18], [7.583, 2.838, 1.699], [2.518, 11.316, 9.596], [3.251, 4.521, 2.572], [6.02, 10.235, 8.246], [5.412, 7.156, 11.324], [1.02, 8.667, 0.565], [3.124, 4.618, 7.219], [6.655, 7.703, 9.061], [9.419, 8.772, 4.243], [7.614, 5.387, 0.456], [8.787, 9.88, 9.535], [9.76, 7.58, 6.73], [2.943, 8.385, 4.231], [5.752, 9.051, 1.421], [5.84, 0.633, 2.205], [0.919, 4.662, 10.796], [10.885, 6.967, 1.995], [4.936, 2.38, 11.209], [3.494, 9.048, 11.113], [1.97, 11.408, 0.75], [1.701, 1.878, 5.739], [9.853, 4.905, 3.623], [5.222, 4.374, 1.149], [2.901, 6.21, 0.152], [0.799, 0.098, 7.53], [8.619, 6.063, 9.505], [5.778, 1.124, 5.973], [8.128, 2.86, 8.815], [10.587, 1.748, 6.31], [10.176, 3.346, 10.251], [2.1, 10.553, 5.622], [3.662, 10.428, 2.48], [10.896, 7.447, 9.159], [11.442, 2.793, 3.98], [4.155, 6.521, 8.756], [3.685, 0.627, 4.268], [5.22, 6.678, 2.593], [6.009, 4.931, 10.039], [5.447, 2.73, 8.281], [5.954, 5.121, 7.137], [6.714, 5.452, 4.46], [10.076, 11.548, 3.216], [10.711, 10.17, 6.214], [0.839, 2.001, 11.054], [8.549, 2.672, 4.66], [7.753, 10.087, 2.786], [6.951, 0.695, 10.325], [3.476, 0.86, 7.395], [11.125, 4.852, 8.288], [5.715, 3.048, 3.641], [3.347, 4.077, 9.869], [11.469, 10.639, 10.684], [7.512, 0.64, 7.594], [0.294, 9.278, 3.205], [0.769, 4.802, 2.28], [1.38, 5.346, 4.955], [1.628, 2.216, 2.118], [8.8, 10.99, 0.444], [5.348, 7.814, 6.668], [9.999, 0.81, 9.197], [1.444, 9.009, 9.201], [4.119, 5.104, 4.854]], "Te": [[0.264, 0.489, 5.616], [6.708, 8.488, 2.974], [10.447, 4.933, 1.859], [4.167, 7.878, 0.926], [0.159, 1.452, 1.196], [8.814, 1.899, 10.282], [10.872, 8.486, 5.449], [0.347, 3.282, 9.6], [0.984, 7.818, 2.243], [2.804, 6.066, 5.987], [3.988, 0.55, 1.72], [6.437, 10.874, 6.497], [7.017, 2.436, 7.205], [7.577, 10.059, 11.043], [1.179, 7.16, 9.148], [2.531, 10.771, 7.609], [9.722, 9.908, 2.529], [7.086, 1.805, 3.187], [3.65, 1.821, 5.717], [7.037, 6.289, 6.103], [5.057, 0.896, 10.075], [5.007, 8.361, 8.405], [6.591, 3.724, 0.068], [1.702, 3.694, 3.584], [10.531, 10.531, 9.075], [2.777, 4.374, 0.11], [10.138, 3.465, 5.188]]}}, "run_times": ["melt and quench on the learned potential PET-MAD-S 1.6 (with VASP's single points, to correct its pressure), 6 runs (102 atoms): 7,431 to 10,357 s each on 4 vCPUs (AMD EPYC).", "r²SCAN+rVV10 relaxation in VASP, 6 runs (102 atoms): 484 to 2,838 s each on 16 vCPUs (AMD EPYC).", "r²SCAN response to a field in VASP, 4 runs (102 atoms): 1,332 to 3,341 s each on 16 vCPUs (AMD EPYC, Intel Xeon).", "r²SCAN+rVV10 force constants in VASP, 4 runs (102 atoms): 580 to 1,108 s each on 16 vCPUs (AMD EPYC, Intel Xeon).", "r²SCAN+rVV10 elastic constants in VASP, 6 runs (102 atoms): 1,044 to 1,710 s each on 16 vCPUs (AMD EPYC).", "HSE06 levels in VASP, 4 runs (102 atoms): 254 to 535 s each on 16 vCPUs (AMD EPYC, Intel Xeon).", "r²SCAN optical spectrum in VASP, 4 runs (102 atoms): 817 to 1,224 s each on 16 vCPUs (AMD EPYC)."]}